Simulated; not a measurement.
{"material": "Tl on InAs(001)", "family": "semiconductors under one contact", "design": {"semiconductor": "InAs", "face": "(001)", "contact": "Tl"}, "name": "Tl on InAs(001)", "semiconductor": "InAs", "semiconductor_face": "(001)", "contact": "Tl", "contact_structure": "hcp", "contact_space_group": "P6_3/mmc", "spin": "none, so any magnetic order is left out", "terminating_element": null, "segregated_element": null, "method": "Periodic cells of alternating semiconductor and contact, each with two interfaces and its own orientation of the contact, which takes the strain. The learned potential PET-MAD chose each cell's endings and arrangement. Our DFT code then relaxed all but the semiconductor's middle in r²SCAN (PAW, 480 eV). A barrier joins r²SCAN's Fermi level to the bulk's HSE06 band edges through the electrostatic potential in that middle, with spin–orbit coupling in the valence edge. It and the interface energy are means of the cell's two interfaces. The interface energy is against the bulk semiconductor and the strained contact, whose strain energy is the learned potential's, at the chemical potentials given, which are in the middle of any range that is left free, and against the pure element for any added atoms. That with no reservoir has each cell at the potentials that favour it least, of those that the two crystals allow. A relaxation has settled once its forces are under 0.12 eV/Å and the next step promises under 0.03 eV, or once they are under 0.35 eV/Å and two steps have gained under 0.03 eV.", "check_against_measurements": {"summary": "The calculated electron barriers were compared with 84 published values, for cleanly laid metals and a few silicides on 16 semiconductors, and their difference between two semiconductors under one contact was 0.42 eV off (root mean square), or 0.38 eV without two partly finished cases. Diamond, SiC, GaN and ZnO were then set aside, as their barriers had been 0.6 to 1.2 eV off in separate checks of changing the contact, and on the other eleven it was 0.30 eV off, against 0.58 eV for predicting none, with barriers that were 0.16 eV too low on average, and nearly 0.4 eV on ZnS, ZnTe and CdTe. The difference between two contacts on one III–V crystal was worse than predicting none, and so was that between two nitrides or other such compounds on Si or Ge. On Ge, counting a later comparison, six of the seven contacts that were calculated under 0.35 eV measure 0.49 to 0.60. The ordered alloys, InAs, GaSb, AlSb, AlP, BP, BAs, BeTe, CdSe, the polar faces of CdS, compound contacts on any of these but Si and Ge, hole barriers, interface energies and the effect of changing the face are unchecked.", "properties": {"electron barrier": {"bar": "missed, with an error in a change of 0.42 eV, against a bar of 0.40 and 1.50 for predicting no change, once two partly finished cases are counted", "least_change_taken_as_resolved": "0.45 eV"}}, "failed": {"a barrier's change between two contacts on one III–V crystal": "an error in a change of 0.22 eV, against a bar of 0.40 and 0.17 for predicting no change", "a barrier's change between two nitrides or other such compounds on Si or Ge": "an error in a change of 0.36 eV, against a bar of 0.40 and 0.26 for predicting no change"}}, "notes": ["arsenic's chemical potential is against its layers as r²SCAN relaxed them, which lie much further apart than in grey arsenic", "every interface is clean and at 0 K; the search lets the outer 3 to 4 Å of each crystal mix, which for a reactive metal can take up most or all of the contact, as that may be only 11 Å thick", "the search is short and can miss the lowest arrangement, and the barriers have no image lowering or band bending", "the k-mesh is shifted to leave out the zone's centre, so states at a band's very edge aren't sampled; a negative barrier means that the Fermi level lies in the band, and its size is rough", "VASP supplied the band edges' small steps from the k-mesh to the true extrema, and the spin–orbit shift"], "caution": "Some of these results are doubtful; see the notes after them.", "electron_barrier_eV": -0.18, "hole_barrier_eV": 0.43, "hse06_band_gap_eV": 0.25, "interface_energy_J_per_m2": 0.56, "interface_energy_with_no_reservoir_J_per_m2": 0.71, "values_are": "means over the cells", "cells_without_a_result": 0, "barrier_standard_error_eV": 0.1, "barrier_standard_error_is": "from the 0.14 eV by which such a contact's cells usually scatter", "chemical_potentials_against_the_elements_eV": {"In": -0.39, "As": -0.39, "Tl": 0.0}, "cells": [{"contact_face": "(0001)", "contact_strains_percent": [-0.2, -4.0], "area_angstrom2": 93.3, "formula": "As39In35Tl48", "electron_barrier_eV": -0.21, "hole_barrier_eV": 0.46, "interface_energy_J_per_m2": 0.59, "rough_electron_barriers_at_the_semiconductors_upper_and_lower_faces_from_the_field_in_its_middle_eV": [-0.09, -0.33], "k_mesh": [4, 2, 1], "largest_force_eV_per_angstrom": 0.067, "relaxation_settled": true, "thickest_mixed_layer_angstrom": 0.2, "contact_atoms": 48, "contact_atoms_over_3.6_angstrom_from_the_semiconductors": 34, "structure_from_the_learned_potential": {"lattice_angstrom": [[4.319, 4.319, 0.0], [-12.957, 8.638, 0.0], [1.378, 2.079, 38.362]], "species": ["Tl", "Tl", "Tl", "Tl", "Tl", "Tl", "Tl", "Tl", "Tl", "Tl", "Tl", "Tl", "Tl", "Tl", "As", "As", "As", "As", "Tl", "In", "In", "In", "In", "In", "As", "As", "As", "As", "As", "In", "In", "In", "In", "In", "As", "As", "As", "As", "As", "In", "In", "In", "In", "In", "As", "As", "As", "As", "As", "In", "In", "In", "In", "In", "As", "As", "As", "As", "As", "In", "In", "In", "In", "In", "As", "As", "As", "As", "As", "In", "In", "In", "In", "In", "As", "As", "As", "As", "As", "In", "In", "In", "In", "In", "As", "As", "As", "As", "As", "Tl", "Tl", "Tl", "Tl", "Tl", "Tl", "Tl", "Tl", "Tl", "Tl", "Tl", "Tl", "Tl", "Tl", "Tl", "Tl", "Tl", "Tl", "Tl", "Tl", "Tl", "Tl", "Tl", "Tl", "Tl", "Tl", "Tl", "Tl", "Tl", "Tl", "Tl", "Tl", "Tl"], "cartesian_positions_angstrom": [[-7.112, 6.627, -14.434], [-3.904, 7.691, -14.44], [-2.46, 1.691, -14.11], [-9.732, 8.65, -13.716], [-1.704, 4.942, -13.759], [1.065, 2.795, -13.914], [-8.602, 12.316, -13.472], [-5.03, 4.139, -13.908], [-6.303, 9.681, -13.063], [-0.588, 2.062, -11.16], [-3.955, 6.564, -11.309], [-0.033, 6.485, -11.207], [-7.836, 6.607, -11.274], [-9.75, 10.361, -10.972], [-2.204, 4.316, -10.15], [1.982, 4.183, -10.087], [-6.408, 4.365, -10.135], [-6.299, 8.931, -10.049], [-11.102, 7.453, -10.018], [-4.313, 4.344, -8.428], [-4.158, 8.646, -8.407], [-0.151, 4.347, -8.415], [-8.522, 8.604, -8.531], [3.874, 4.289, -8.261], [-0.006, 2.164, -6.9], [-8.624, 6.499, -6.896], [-8.644, 10.722, -6.888], [-0.002, 6.494, -6.887], [-4.308, 6.49, -6.886], [-6.478, 10.797, -5.344], [-2.16, 6.478, -5.344], [-6.478, 6.478, -5.344], [2.16, 2.16, -5.344], [-2.16, 2.16, -5.344], [-10.797, 8.638, -3.818], [-6.478, 4.319, -3.818], [-6.478, 8.638, -3.818], [2.16, 4.319, -3.818], [-2.16, 4.319, -3.818], [-4.319, 8.638, -2.29], [0.0, 4.319, -2.29], [-4.319, 4.319, -2.29], [-8.638, 8.638, -2.29], [0.0, 0.0, -2.29], [-8.638, 6.478, -0.764], [0.0, 6.478, -0.764], [-4.319, 6.478, -0.764], [-8.638, 10.797, -0.764], [0.0, 2.16, -0.764], [-2.16, 6.478, 0.764], [2.16, 2.16, 0.764], [-2.16, 2.16, 0.764], [-6.478, 6.478, 0.764], [-6.478, 10.797, 0.764], [-6.478, 4.319, 2.29], [2.16, 4.319, 2.29], [-2.16, 4.319, 2.29], [-6.478, 8.638, 2.29], [-10.797, 8.638, 2.29], [0.0, 4.319, 3.818], [-8.638, 8.638, 3.818], [0.0, 0.0, 3.818], [-4.319, 4.319, 3.818], [-4.319, 8.638, 3.818], [0.0, 6.478, 5.344], [-8.638, 10.797, 5.344], [0.0, 2.16, 5.344], [-4.319, 6.478, 5.344], [-8.638, 6.478, 5.344], [2.158, 2.158, 6.873], [-6.478, 6.489, 6.866], [-6.481, 10.79, 6.868], [-2.159, 2.164, 6.874], [-2.16, 6.492, 6.868], [-10.815, 8.624, 8.398], [-2.152, 4.335, 8.396], [-6.487, 8.635, 8.418], [-2.157, 8.655, 8.406], [2.158, 4.318, 8.401], [0.003, 4.359, 9.929], [-8.65, 12.891, 9.934], [-8.672, 8.602, 9.928], [-4.304, 4.41, 9.917], [-4.317, 8.665, 9.934], [0.034, 2.154, 11.457], [-8.576, 10.762, 11.568], [-0.054, 6.528, 11.514], [-8.63, 6.474, 11.636], [-4.333, 6.514, 11.624], [-6.422, 4.591, 12.728], [-6.521, 8.471, 12.686], [-10.818, 7.978, 12.916], [-2.149, 5.18, 12.924], [-2.153, 1.818, 13.089], [2.165, 2.762, 13.146], [0.395, 4.902, 15.638], [-4.314, 10.103, 15.081], [3.841, 5.913, 15.881], [-7.758, 8.946, 15.688], [-3.002, 3.936, 15.872], [-5.055, 6.634, 15.295], [-6.844, 12.157, 16.126], [-10.106, 11.165, 16.209], [-1.894, 7.422, 15.73], [2.306, 4.774, 18.701], [-11.498, 10.02, 19.024], [-0.096, 7.162, 18.805], [-1.011, 3.784, 18.736], [-2.406, 9.615, 18.16], [-3.369, 6.177, 18.561], [-8.989, 7.771, 18.639], [-5.675, 8.692, 18.234], [-8.057, 11.082, 19.127], [3.637, 6.105, 21.518], [-10.339, 11.433, 21.788], [-3.171, 4.188, 21.623], [0.267, 5.186, 21.553], [-5.578, 6.562, 21.036], [-2.252, 7.516, 21.45], [-8.047, 8.879, 21.65], [-4.652, 9.934, 21.106], [-6.921, 12.332, 22.097]]}, "structure_relaxed_in_r2scan": {"lattice_angstrom": [[4.319, 4.319, 0.0], [-12.957, 8.638, 0.0], [1.466, 2.121, 38.245]], "species": ["Tl", "Tl", "Tl", "Tl", "Tl", "Tl", "Tl", "Tl", "Tl", "Tl", "Tl", "Tl", "Tl", "Tl", "As", "As", "As", "As", "Tl", "In", "In", "In", "In", "In", "As", "As", "As", "As", "As", "In", "In", "In", "In", "In", "As", "As", "As", "As", "As", "In", "In", "In", "In", "In", "As", "As", "As", "As", "As", "In", "In", "In", "In", "In", "As", "As", "As", "As", "As", "In", "In", "In", "In", "In", "As", "As", "As", "As", "As", "In", "In", "In", "In", "In", "As", "As", "As", "As", "As", "In", "In", "In", "In", "In", "As", "As", "As", "As", "As", "Tl", "Tl", "Tl", "Tl", "Tl", "Tl", "Tl", "Tl", "Tl", "Tl", "Tl", "Tl", "Tl", "Tl", "Tl", "Tl", "Tl", "Tl", "Tl", "Tl", "Tl", "Tl", "Tl", "Tl", "Tl", "Tl", "Tl", "Tl", "Tl", "Tl", "Tl", "Tl", "Tl"], "cartesian_positions_angstrom": [[-7.028, 6.7, -14.583], [-3.805, 7.788, -14.572], [-2.434, 1.679, -14.172], [-9.835, 8.443, -13.62], [-1.705, 4.946, -13.877], [1.071, 2.833, -14.063], [-8.666, 12.368, -13.428], [-4.96, 4.207, -13.859], [-6.351, 9.568, -13.041], [-0.611, 2.07, -11.186], [-3.887, 6.554, -11.347], [-0.1, 6.49, -11.212], [-7.858, 6.67, -11.245], [-9.823, 10.437, -11.056], [-2.192, 4.326, -10.13], [1.938, 4.223, -10.043], [-6.429, 4.392, -10.099], [-6.27, 9.028, -10.048], [-11.095, 7.523, -9.914], [-4.31, 4.345, -8.448], [-4.164, 8.666, -8.395], [-0.166, 4.351, -8.392], [-8.512, 8.611, -8.565], [3.848, 4.276, -8.263], [-0.007, 2.155, -6.893], [-8.614, 6.518, -6.873], [-8.648, 10.715, -6.887], [-0.005, 6.507, -6.87], [-4.315, 6.49, -6.879], [-6.478, 10.797, -5.344], [-2.16, 6.478, -5.344], [-6.478, 6.478, -5.344], [2.16, 2.16, -5.344], [-2.16, 2.16, -5.344], [-10.797, 8.638, -3.818], [-6.478, 4.319, -3.818], [-6.478, 8.638, -3.818], [2.16, 4.319, -3.818], [-2.16, 4.319, -3.818], [-4.319, 8.638, -2.29], [0.0, 4.319, -2.29], [-4.319, 4.319, -2.29], [-8.638, 8.638, -2.29], [0.0, 0.0, -2.29], [-8.638, 6.478, -0.764], [0.0, 6.478, -0.764], [-4.319, 6.478, -0.764], [-8.638, 10.797, -0.764], [0.0, 2.16, -0.764], [-2.16, 6.478, 0.764], [2.16, 2.16, 0.764], [-2.16, 2.16, 0.764], [-6.478, 6.478, 0.764], [-6.478, 10.797, 0.764], [-6.478, 4.319, 2.29], [2.16, 4.319, 2.29], [-2.16, 4.319, 2.29], [-6.478, 8.638, 2.29], [-10.797, 8.638, 2.29], [0.0, 4.319, 3.818], [-8.638, 8.638, 3.818], [0.0, 0.0, 3.818], [-4.319, 4.319, 3.818], [-4.319, 8.638, 3.818], [0.0, 6.478, 5.344], [-8.638, 10.797, 5.344], [0.0, 2.16, 5.344], [-4.319, 6.478, 5.344], [-8.638, 6.478, 5.344], [2.158, 2.153, 6.878], [-6.478, 6.482, 6.872], [-6.478, 10.785, 6.878], [-2.159, 2.161, 6.879], [-2.16, 6.481, 6.876], [-10.819, 8.624, 8.394], [-2.154, 4.327, 8.397], [-6.481, 8.627, 8.414], [-2.166, 8.647, 8.4], [2.151, 4.316, 8.389], [0.008, 4.352, 9.946], [-8.666, 12.894, 9.942], [-8.67, 8.587, 9.933], [-4.314, 4.376, 9.924], [-4.315, 8.649, 9.958], [0.004, 2.147, 11.441], [-8.623, 10.754, 11.53], [-0.034, 6.518, 11.51], [-8.643, 6.47, 11.631], [-4.312, 6.481, 11.612], [-6.393, 4.625, 12.774], [-6.511, 8.471, 12.656], [-10.878, 7.87, 12.959], [-2.115, 5.229, 12.966], [-2.137, 1.868, 13.196], [2.12, 2.61, 13.218], [0.425, 4.9, 15.644], [-4.23, 10.2, 15.01], [3.877, 5.947, 16.041], [-7.828, 8.932, 15.621], [-3.007, 3.977, 16.047], [-4.964, 6.781, 15.219], [-6.875, 12.032, 16.43], [-10.125, 11.104, 16.306], [-1.839, 7.409, 15.84], [2.324, 4.718, 18.613], [-11.438, 9.92, 19.044], [-0.076, 7.275, 18.932], [-0.998, 3.822, 18.765], [-2.263, 9.784, 17.89], [-3.322, 6.306, 18.564], [-8.746, 7.931, 18.593], [-5.532, 8.921, 17.89], [-7.994, 11.055, 19.405], [3.537, 6.11, 21.298], [-10.406, 11.368, 21.749], [-3.234, 4.259, 21.677], [0.271, 5.198, 21.437], [-5.675, 6.58, 20.782], [-2.364, 7.511, 21.424], [-8.22, 8.602, 21.787], [-4.713, 9.87, 20.788], [-7.054, 12.285, 22.298]]}}, {"contact_face": "(0001)", "contact_strains_percent": [3.7, -0.2], "area_angstrom2": 56.0, "formula": "As24In21Tl28", "electron_barrier_eV": -0.15, "hole_barrier_eV": 0.4, "interface_energy_J_per_m2": 0.53, "k_mesh": [6, 4, 1], "largest_force_eV_per_angstrom": 0.042, "relaxation_settled": true, "thickest_mixed_layer_angstrom": 0.0, "contact_atoms": 28, "contact_atoms_over_3.6_angstrom_from_the_semiconductors": 20, "structure_from_the_learned_potential": {"lattice_angstrom": [[4.319, 4.319, 0.0], [-8.638, 4.319, 0.0], [2.882, -1.81, 38.38]], "species": ["Tl", "Tl", "Tl", "Tl", "Tl", "Tl", "Tl", "Tl", "Tl", "As", "As", "As", "In", "In", "In", "As", "As", "As", "In", "In", "In", "As", "As", "As", "In", "In", "In", "As", "As", "As", "In", "In", "In", "As", "As", "As", "In", "In", "In", "As", "As", "As", "In", "In", "In", "As", "As", "As", "In", "In", "In", "As", "As", "As", "Tl", "Tl", "Tl", "Tl", "Tl", "Tl", "Tl", "Tl", "Tl", "Tl", "Tl", "Tl", "Tl", "Tl", "Tl", "Tl", "Tl", "Tl", "Tl"], "cartesian_positions_angstrom": [[-1.283, 5.763, -14.403], [-2.137, 2.508, -14.44], [-4.771, 4.834, -14.221], [1.369, 3.477, -14.279], [-8.175, 4.172, -14.14], [-5.953, 6.459, -11.602], [-2.792, 6.487, -11.636], [-0.525, 2.139, -11.459], [-3.869, 2.159, -11.432], [-2.168, 4.257, -10.056], [2.161, 4.381, -10.031], [-6.477, 4.296, -9.935], [-4.286, 4.294, -8.392], [-0.015, 4.32, -8.411], [-0.026, 0.014, -8.387], [-4.316, 6.472, -6.89], [-0.002, 2.172, -6.874], [0.004, 6.464, -6.872], [-2.16, 2.16, -5.344], [-2.16, 6.478, -5.344], [2.16, 2.16, -5.344], [-2.16, 4.319, -3.818], [-6.478, 4.319, -3.818], [2.16, 4.319, -3.818], [-4.319, 8.638, -2.29], [0.0, 4.319, -2.29], [-4.319, 4.319, -2.29], [0.0, 2.16, -0.764], [-4.319, 2.16, -0.764], [-4.319, 6.478, -0.764], [-2.16, 6.478, 0.764], [-6.478, 6.478, 0.764], [-2.16, 2.16, 0.764], [-6.478, 4.319, 2.29], [2.16, 4.319, 2.29], [-2.16, 4.319, 2.29], [0.0, 4.319, 3.818], [-4.319, 4.319, 3.818], [0.0, 0.0, 3.818], [-4.319, 2.16, 5.344], [-4.319, 6.478, 5.344], [0.0, 2.16, 5.344], [-6.48, 6.482, 6.861], [-2.161, 2.168, 6.87], [-2.159, 6.478, 6.869], [-6.488, 4.326, 8.396], [2.171, 4.318, 8.398], [-2.169, 4.324, 8.415], [0.012, 4.304, 9.906], [-4.343, 4.37, 9.923], [-4.317, 8.632, 9.934], [-0.034, 6.485, 11.461], [0.077, 2.169, 11.551], [-4.364, 6.483, 11.596], [-6.465, 4.776, 12.95], [2.146, 3.802, 12.974], [-2.185, 2.686, 13.091], [-2.135, 5.834, 13.179], [0.01, 4.995, 15.72], [-3.671, 4.054, 15.725], [-0.739, 1.578, 15.78], [-2.766, 7.498, 15.927], [-6.037, 6.667, 15.96], [-1.788, 3.341, 18.496], [1.704, 4.196, 18.573], [-4.259, 5.821, 18.674], [-0.843, 6.711, 18.622], [-7.737, 5.001, 18.62], [-0.224, 4.878, 21.361], [-1.052, 1.431, 21.213], [-2.687, 7.468, 21.336], [-3.589, 4.005, 21.411], [-6.17, 6.602, 21.245]]}, "structure_relaxed_in_r2scan": {"lattice_angstrom": [[4.319, 4.319, 0.0], [-8.638, 4.319, 0.0], [3.252, -1.616, 38.278]], "species": ["Tl", "Tl", "Tl", "Tl", "Tl", "Tl", "Tl", "Tl", "Tl", "As", "As", "As", "In", "In", "In", "As", "As", "As", "In", "In", "In", "As", "As", "As", "In", "In", "In", "As", "As", "As", "In", "In", "In", "As", "As", "As", "In", "In", "In", "As", "As", "As", "In", "In", "In", "As", "As", "As", "In", "In", "In", "As", "As", "As", "Tl", "Tl", "Tl", "Tl", "Tl", "Tl", "Tl", "Tl", "Tl", "Tl", "Tl", "Tl", "Tl", "Tl", "Tl", "Tl", "Tl", "Tl", "Tl"], "cartesian_positions_angstrom": [[-1.151, 5.948, -14.498], [-2.04, 2.479, -14.528], [-4.724, 4.936, -14.277], [1.37, 3.471, -14.378], [-8.163, 4.229, -14.222], [-5.953, 6.542, -11.641], [-2.832, 6.451, -11.67], [-0.509, 2.137, -11.355], [-3.9, 2.157, -11.364], [-2.123, 4.259, -10.028], [2.132, 4.396, -9.977], [-6.467, 4.32, -9.98], [-4.296, 4.31, -8.421], [-0.015, 4.309, -8.366], [0.001, -0.0, -8.412], [-4.315, 6.472, -6.878], [0.001, 2.146, -6.855], [-0.001, 6.483, -6.862], [-2.16, 2.16, -5.344], [-2.16, 6.478, -5.344], [2.16, 2.16, -5.344], [-2.16, 4.319, -3.818], [-6.478, 4.319, -3.818], [2.16, 4.319, -3.818], [-4.319, 8.638, -2.29], [0.0, 4.319, -2.29], [-4.319, 4.319, -2.29], [0.0, 2.16, -0.764], [-4.319, 2.16, -0.764], [-4.319, 6.478, -0.764], [-2.16, 6.478, 0.764], [-6.478, 6.478, 0.764], [-2.16, 2.16, 0.764], [-6.478, 4.319, 2.29], [2.16, 4.319, 2.29], [-2.16, 4.319, 2.29], [0.0, 4.319, 3.818], [-4.319, 4.319, 3.818], [0.0, 0.0, 3.818], [-4.319, 2.16, 5.344], [-4.319, 6.478, 5.344], [0.0, 2.16, 5.344], [-6.479, 6.472, 6.869], [-2.162, 2.159, 6.871], [-2.158, 6.455, 6.873], [-6.478, 4.303, 8.383], [2.154, 4.314, 8.389], [-2.171, 4.304, 8.414], [0.001, 4.289, 9.933], [-4.342, 4.308, 9.946], [-4.317, 8.61, 9.906], [-0.037, 6.452, 11.488], [0.069, 2.111, 11.528], [-4.378, 6.472, 11.549], [-6.468, 4.791, 12.945], [2.137, 3.817, 12.876], [-2.156, 2.675, 13.177], [-2.186, 5.841, 13.232], [-0.092, 4.89, 15.845], [-3.735, 3.949, 15.866], [-0.9, 1.461, 15.883], [-2.765, 7.387, 16.132], [-6.144, 6.625, 16.033], [-1.644, 3.532, 18.518], [1.907, 4.354, 18.526], [-4.251, 5.899, 18.674], [-0.744, 6.825, 18.737], [-7.668, 5.164, 18.565], [-0.235, 4.837, 21.305], [-1.054, 1.484, 21.128], [-2.817, 7.482, 21.164], [-3.623, 4.012, 21.323], [-6.278, 6.651, 21.143]]}}], "notes_on_the_results": {"notes": ["in cells 1 and 2 the two interfaces together are rich in the semiconductor's anions, as the search could choose among a face's endings and add atoms; a real contact with fewer to draw on could have another barrier", "at electron barriers under 0.11 eV the Fermi level is inside r²SCAN's own conduction band, whose electrons may hold the barrier up", "the search could add or remove atoms at the chemical potentials given, as if from a reservoir, and the interface energy includes what that gained; had the two crystals been their only source, with pure elements left over, the same cells would give 0.71 J/m², or less if those elements reacted in turn", "in cell 1 the thin contact has sheared, changed its structure or lost its order, as most atoms in its middle have left its crystal's sites, and the interface energy includes what that gained"]}, "run_times": ["structure search with the learned potential PET-MAD, 2 runs (73 to 122 atoms): 338 to 800 s each on 16 vCPUs (AMD EPYC).", "r²SCAN relaxation in our DFT code, 2 runs (73 to 122 atoms): 73 to 195 s each on 16 vCPUs (AMD EPYC).", "r²SCAN single point in our DFT code (122 atoms): 578 s on 16 vCPUs (Intel Xeon).", "r²SCAN single point in our DFT code (73 atoms): 103 s on 16 vCPUs (AMD EPYC)."]}